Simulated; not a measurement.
{"formula": "Fe4Pd5Au", "space_group": "P4/mmm", "property": "optical response and colour of a metal", "method": {"name": "r²SCAN", "program": "dft", "known_error": "In our tests on 21 metals, its reflectance near 633 nm missed the measured one by 4 percentage points in the median, but by 19 to 28 in copper, TiN and AuAl₂, and in an earlier test by 38 in VN."}, "notes": ["The spectrum is that of independent particles, without local fields or spin–orbit coupling. The free electrons' damping isn't calculated, but taken as 0.1 eV. The transitions between bands are smeared by 0.1 eV, and their lifetimes, which would smooth peaks and dips, are left out.", "A reflectance is a flat surface's at normal incidence, and the colour is that of its mirror reflection in daylight. They and ε are means over polarisations. The film is free-standing and has that mean ε, and the sunlight is AM1.5G. The sphere is far smaller than the wavelength, and a value for a range is a mean over photon energy.", "These are the figures of the magnetic order that is given, and can change much with that order. The plasma energy and colour can be far off if the moments are false.", "The lowest plasmon is taken as the first energy at which ε₁ rises through zero with an ε₂ under 2, or under 5 if that zero is sharp.", "The remaining notes are on the crystal's structure and ground state.", "r²SCAN puts the magnetic metals Cr, Fe and Co too low in energy beside many of their compounds, so one that has been made can seem unstable, most of all where that element is among its competing phases.", "r²SCAN can give a metal moments that are too large, or that the real one lacks, and can choose the wrong order."], "caution": "The crystal's structure or ground state is in some doubt; see the notes after the results.", "structure": {"cell": {"a": 2.74, "c": 18.966}, "sites": [["Fe", "2g", 0, 0, 0.0973], ["Fe", "2g", 0, 0, 0.2919], ["Pd", "1c", 0.5, 0.5, 0], ["Pd", "2h", 0.5, 0.5, 0.1944], ["Pd", "2h", 0.5, 0.5, 0.386], ["Au", "1b", 0, 0, 0.5]], "relaxed_in": "r²SCAN", "starting_structure": "a calculated one from the Alexandria database"}, "values": {"unscreened_plasma_energy_of_free_electrons_eV": 6.34, "least_unscreened_plasma_energy_over_polarisations_eV": 5.68, "polarisation_of_plasmon_and_onset": "across c", "lowest_plasmon_eV": null, "interband_onset_eV": null, "reflectance_percent": {"450 nm": 56, "550 nm": 59, "633 nm": 63, "650 nm": 63}, "permittivity_at_633_nm": {"ε1": -8.2, "ε2": 21}, "interband_ε2": {"0.5 eV": 47, "0.75 eV": 29, "1 eV": 24, "1.25 eV": 24, "1.5 eV": 24, "2 eV": 20, "3 eV": 13, "5 eV": 5.7}, "plasmonic_quality_−ε1/ε2_at_633_nm": 0.4, "colour_CIELAB": {"L*": 82, "a*": 1, "b*": 3, "C*": 3}, "sunlight_absorbed_by_an_opaque_piece_percent": 34, "daylight_through_a_10_nm_film_percent": 23, "width_of_hyperbolic_range_eV": 0.0, "absorption_of_a_small_sphere_in_water_um2_per_um3": {"400 to 700 nm": 16, "700 to 1350 nm": 4.9}, "mean_interband_ε2_from_800_to_2500_nm": 28}, "ground_state": {"method": "r²SCAN", "program": "dft", "energy_above_hull_meV_per_atom": 15, "magnetic_order": "ferromagnetic", "kind_of_order_is_decided_in_this_method": false}, "notes_on_the_results": {"notes": ["The free electrons' plasma energy is 6.34 eV (6.6 across c and 5.7 along c). The plasmon is given for light polarised across c, where the crystal conducts best. That polarisation's ε₁ first rises through zero at 8.97 eV, but with an ε₂ of 2.2 that is too damped to count as a plasmon. With such a loss a zero counts only if its width is under a fifth of its energy, and this one's width is 4.85 eV. That polarisation has no plasmon up to 24 eV.", "For light polarised across c, the ε₂ of the transitions between bands is already over 1 at 0.3 eV, the lowest energy that is looked at, so no onset is given.", "At 633 nm, depending on the polarisation, it reflects 65% across c and 58% along c, a contrast of 7 points.", "The absorption of a small sphere of it in water has no strong, clear peak between 0.5 and 5 eV, but rises to 92 μm² per μm³ by 5 eV. The sphere's plasmon needs ε₁ near −3.5 and a small ε₂.", "The remaining notes are on the crystal's structure and ground state.", "The magnetic order is undecided, since the lowest states are too close to rank with confidence."]}, "run_times": {"this_property": ["r²SCAN single point with independent-particle optics (10 atoms, 676 k-points, 338-point k-mesh for the optics, 188 bands, k·p interpolation between the k-points, spin-polarised): 1.9 min on 16 vCPUs (AMD EPYC)."]}}